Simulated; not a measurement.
{"formula": "LiCa3OsO6", "space_group": "R-3c", "property": "pair of antisites", "of": {"defect": "Ca and Li on each other's sites", "charge": 0}, "method": {"name": "r²SCAN supercell, relaxed in a fixed cell", "program": "dft", "known_error": "It wasn't checked against measurement; in our tests larger cells changed it by up to 0.52 eV, and may change it by more where the two atoms aren't neighbours or leave their sites."}, "notes": ["Two nearby atoms of unlike elements, from among Ca, Li and Os, were exchanged in an antiferromagnetic supercell of 88 atoms that repeats every 10.7 Å, and all atoms were relaxed in the fixed cell.", "Only the neutral defect was calculated, though in a crystal with a gap a charged one may cost less.", "The values leave out spin–orbit coupling.", "The remaining notes are on the crystal's structure and ground state.", "With spin–orbit coupling a gap in r²SCAN is usually too narrow, so it needn't be nearer the real one than the gap without.", "The magnetic orders were compared without spin–orbit coupling, which is strong on Os, and can change which is lowest.", "r²SCAN can choose the wrong magnetic order, or give one to a crystal that really has none."], "caution": "The crystal's structure or ground state is in some doubt; see the notes after the results.", "structure": {"cell": {"a": 9.254, "c": 10.748}, "sites": [["Li", "6a", 0, 0, 0.25], ["Ca", "18e", 0.3542, 0, 0.25], ["Os", "6b", 0, 0, 0], ["O", "36f", 0.0288, 0.1847, 0.3937]], "relaxed_in": "r²SCAN", "starting_structure": "a measured one from the Crystallography Open Database"}, "values": {"energy_to_exchange_two_nearby_atoms_eV": 1.41}, "ground_state": {"method": "r²SCAN", "program": "dft", "energy_above_hull_meV_per_atom": 0, "magnetic_order": "antiferromagnetic"}, "notes_on_the_results": {"notes": ["The cheapest pair is Ca–Li (3.49 Å), whose exchange takes 1.41 eV.", "The mean distance to the atoms that were nearest to each site goes from 2.42 to 2.42 Å with Li on Ca's site (6 O, which end at 1.92 to 2.97 Å) and from 2.22 to 2.28 Å with Ca on Li's site (6 O). Those atoms are each site's nearest before the swap, and needn't be so afterwards. The distances that shorten by 0.4 Å or more, to under 3.6 Å, are 1 Ca–Li from 3.49 to 3.05 Å, 1 Ca–Li from 3.75 to 3.28 Å and 1 Li–Li from 3.28 to 2.76 Å. One Li atom moves by 0.6 Å.", "The crystal's gap in r²SCAN is 1.47 eV, and the swap leaves no level deep in it, and no free electrons or holes. Its empty levels lie down to about 0.2 eV under the conduction band.", "A learned potential (PET-OMat) gave DFT its first guesses, and found no other low minimum by pushing the atoms around this pair, leaving aside any in which it goes back. Also relaxed: Ca–Li (3.28 Å), 0.14 eV higher. Further pairs were relaxed only with that potential, which puts Li–Os (2.69 Å) and Ca–Os (3.12 Å) higher, though it can misrank them.", "The remaining notes are on the crystal's structure and ground state.", "Without a U, the gap in r²SCAN of a compound with moments on an open d shell can be several times too narrow."]}, "run_times": {"this_property": ["The learned potential PET-OMat, relaxations of a supercell with an antisite pair (88 atoms, 4 defect positions): 2.9 min on 16 vCPUs (AMD EPYC).", "r²SCAN relaxation in a fixed cell, 4 runs (88 atoms, 5 k-points, spin-polarised): from 41 s (4 steps) to 57 s (5 steps) on 16 vCPUs (AMD EPYC), summing to 3.3 min.", "r²SCAN single point, 3 runs (spin-polarised): from 13 s (22 atoms, 108 k-points) to 2.3 min (88 atoms, 3×3×3 k-mesh) on 16 vCPUs (AMD EPYC), summing to 4.6 min.", "r²SCAN single point (22 atoms, 20 k-points, spin-polarised): 9 s on 4 vCPUs (AMD EPYC).", "Together these used 2.9 vCPU-hours.", "Its runs, timed or not, include those on the perfect crystal."]}}